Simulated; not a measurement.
{"formula": "Li3BS3", "space_group": "Pnma", "property": "point defect", "of": {"defect": "B on S's site", "site": ["S", "4c", 0.2976, 0.25, 0.1584]}, "method": {"name": "r²SCAN supercell at one k-point, searched from several starting structures in PBEsol, corrected for its size, and set against HSE06's band edges", "program": "VASP 6.6.1, with our DFT code for the band edges and the permittivity, and pydefect 0.10.1 for the correction"}, "notes": ["Only the nearest neighbours are listed, so longer bonds may be left out.", "The remaining notes are on the crystal's structure and ground state.", "The gap in r²SCAN is typically 20 to 30% too narrow, by our tests."], "caution": "Some of these results are doubtful; see the notes after them.", "values": {"stable_charges": null, "transition_levels": null, "formation_energy_with_fermi_level_at_valence_band_top_eV": null, "formation_energy_with_fermi_level_in_mid_gap_eV": null}, "structure": {"cell": {"a": 8.117, "b": 10.099, "c": 6.164}, "sites": [["Li", "4c", 0.0045, 0.25, 0.0479], ["Li", "8d", 0.17, 0.5095, 0.6039], ["B", "4c", 0.3809, 0.25, 0.8824], ["S", "4c", 0.2976, 0.25, 0.1584], ["S", "8d", 0.078, 0.5939, 0.2417]], "relaxed_in": "r²SCAN", "starting_structure": "a measured one from the Crystallography Open Database"}, "ground_state": {"method": "r²SCAN", "program": "our DFT code", "energy_above_hull_meV_per_atom": 0, "magnetic_order": "none"}, "notes_on_the_results": {"notes": ["Charges from +3 to −3 were calculated, in a supercell of 56 atoms whose images lie 10.2 Å apart. There, at one mean-value k-point, away from Γ, VASP relaxed 23 defect structures with PBEsol, and then, with r²SCAN, the best at each charge that the defect held. A relaxation stops, often at its first step in the second functional, once it is predicted to gain under 4 meV more in the first or 8 meV in the second, and that gain is counted. One that runs out of steps may have up to 50 meV left. The size correction (after Kumagai and Oba) uses a static permittivity of 5.4 to 7.3 by axis. Of two sites it is on the one that is lowest at a charge of −3, by 0.05 eV in PBEsol. Its other charges were started only there, and on another site its levels may differ.", "The band edges are HSE06's, by our DFT code, 4.1 eV apart. Aligned by the mean electrostatic potential, HSE06's valence-band top lies 0.46 eV below r²SCAN's, and its conduction-band bottom 0.18 eV above r²SCAN's, whose gap is 3.49 eV with the supercell's settings. Unless it is said below, a deep level stays put while those edges move, so its depth changes by that edge's shift.", "The defect's levels aren't settled, since at a charge of +3 the whole cell rearranged. Started from the same rearrangement, the perfect supercell gains nothing that matters in PBEsol, so the rearrangement is the defect's own, and reaches too far for this cell.", "The study goes on without counting those runs of the defect, so none of the numbers below is settled. That leaves no calculated state at a charge of +3, though one there may be stable. It may lie far lower, so any formation energy below may be far too high, and any charge beyond those that were calculated is a guess. As the Fermi level rises through the gap, the defect's charge goes from +2 to +1, then 0, then −1, then −2. (+2/+1) lies 0.38 eV above the valence-band top and 3.75 eV below the conduction-band bottom. (+1/0) isn't settled: it comes out 1.54 eV above the valence-band top and 2.60 eV below the conduction-band bottom, but would move towards the trapped hole's level by as much as that one is too deep. The crossing (+1/−1) doesn't depend on that, and lies 2.43 eV above the valence-band top. (0/−1) lies 3.32 eV above the valence-band top and 0.82 eV below the conduction-band bottom: its hole traps itself on and around one B (one with 1 B neighbour). That comes from the closed shell's own orbital, counted from the band edge, which avoids the self-interaction that spreads such a carrier. This level moves with that edge, so HSE06's shift is no part of its depth. In our tests a carrier that spreads this far over its neighbours came out 0.2 to 0.3 eV too deep in a cell of the usual size. (−1/−2) lies 3.65 eV above the valence-band top and 0.48 eV below the conduction-band bottom.", "At a charge of −2, with one unpaired electron and 52% of the atoms' spin on one B, it has 1 B at 1.62 Å and 4 Li at 2.28 to 2.33 Å, where S had 1 B at 1.83 Å and 4 Li at 2.47 Å, and lies 0.3 Å off the site, and 2 Li atoms have moved 1.3 Å towards the defect's site. At a charge of −1, it has 1 B at 1.56 Å and 4 Li at 2.24 to 2.37 Å, where S had 1 B at 1.83 Å and 4 Li at 2.47 Å, and lies 0.6 Å off the site. At a charge of +1, it has 1 B at 1.65 Å, 1 S at 1.90 Å and 3 Li at 2.27 to 2.62 Å, where S had 1 B at 1.83 Å and 4 Li at 2.47 Å (of which 1 Li is now 3.24 Å away), and lies 0.8 Å off the site, and 2 Li atoms have moved 0.9 to 1.0 Å off their sites. At a charge of +2, with one unpaired electron and 55% of the atoms' spin on one B, it has 1 B at 1.63 Å, 1 S at 1.77 Å and 2 Li at 2.43 to 2.52 Å, where S had 1 B at 1.83 Å and 4 Li at 2.47 Å (of which 2 Li are now 3.17 to 3.54 Å away), and lies 1.0 Å off the site, and one Li atom has moved 1.5 Å off its site. At a charge of 0 the defect has the trapped hole. 34% of its orbital is on one B, with 20% on another B and 17% on one S nearby. The first B's bond to B, of 1.56 Å, lengthens by 0.01 Å. Farther out, four Li at 2.29 to 4.02 Å move most, by 0.12 to 0.15 Å.", "Formation energy, not settled: 4.88 eV with the Fermi level in mid-gap (2.96 eV at the valence-band top and 3.58 eV at the conduction-band bottom), under the conditions of growth that favour the defect most, with chemical potentials, counted from the elements at 0 K, of −0.28 eV for B and −0.79 eV for S, in equilibrium with solid Li₂S from the Materials Project and solid Li₄B₉S₉ (structure by analogy). Under the conditions that favour it least, it costs 1.97 eV more.", "At a charge of 0 the defect can capture an electron from the conduction-band bottom, which frees 0.82 eV. Its luminescence isn't settled, since its levels aren't, so these numbers are only for information. The atoms then move, by 1.3 amu^½ Å in mass-weighted distance, and give 0.49 eV to phonons, so the emission peaks at 0.32 eV. Of that relaxation, 0.23 eV is the correction for the cell's size, mostly for the ions' polarisation beyond it. The motion and its forces are only those within the cell. By the forces that set off that motion, the phonons' mean energy is 64 meV, and so the Huang–Rhys factor is 7.8. That makes the band 0.42 eV wide at half its height in the cold, and 0.45 eV at 300 K. The two states' parabolas cross 0.05 eV up, which is the classical barrier to capture without light. Any error in HSE06's gap passes into these energies.", "At a charge of +3 at least one starting structure didn't settle, or rearranged the whole cell, and is left out.", "These further numbers aren't settled. A state at a charge of +3 isn't counted, since the whole cell rearranged. If it is counted, then by r²SCAN's own states, at +3, +2, +1, 0, −1, −2 and −3, without the trapped one, (+3/+1) lies 1.37 eV above the valence-band top.", "The remaining notes are on the crystal's structure and ground state.", "Only estimates put some other structures of this formula higher, so one may still be lower. They rest partly on a stored DFT result in ABINIT's r²SCAN, shifted by a fit to the scale of our DFT code's r²SCAN, and partly on a structure that a learned potential relaxed, and DFT didn't."], "on_the_method": {"known_error": "This sort of defect wasn't checked systematically, but donors' levels deeper than 0.1 eV were 0.4 eV from measured ones on average, and anion vacancies' 0.6 eV; formation energies were 0.5 eV off for Schottky and Frenkel pairs, nearly all in halides, and a like calculation of neutral oxygen vacancies was 0.8 eV off."}}, "run_times": {"this_property": ["Our DFT code, r²SCAN single point (28 atoms, 24 k-points): 9 s on 4 vCPUs (AMD EPYC).", "Our DFT code, HSE06 single point with band energies (28 atoms, 12 k-points, bands at 4 k-points): 93 s on 16 vCPUs (AMD EPYC).", "Our DFT code, r²SCAN single point with band energies (28 atoms, 54 k-points, bands at 4 k-points): 5 s on 16 vCPUs (AMD EPYC).", "Our DFT code, r²SCAN DFPT Γ-point phonons, permittivity and Born charges with their ground state (28 atoms, 24 k-points, further k-points of its own for the field's response): 48 s on 16 vCPUs (AMD EPYC).", "pydefect, finite-size charge corrections, 31 runs: 2 to 8 s each on 4 vCPUs, summing to 2.6 min.", "Its runs, timed or not, include those on the perfect crystal, and any on an element, but not those behind its hull of competing phases."]}}